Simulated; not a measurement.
{"formula": "C2H3Cl3", "space_group": "Pnma", "property": "refractive index and optical absorption", "method": {"name": "r²SCAN+rVV10 by independent particles, moved to HSE06's gap, without excitons, local fields, phonons or spin–orbit coupling", "program": "dft", "known_error": "In our tests on three crystals of molecules or rare-gas atoms the refractive index was 6 to 9% too high, partly because their relaxed cells are denser than the measured ones."}, "notes": ["Local fields, which are strong in a molecule or a molecular ion, would lower the index most along its bonds, and can halve the birefringence.", "The onsets rest on HSE06's gap, which is too narrow in such crystals, and leave out excitons, which lower a real edge and so take back much of that error, or reverse it. In our two tests, that gap lay 0.3 and 0.4 eV above the measured edge of absorption.", "Coordinates of k are in the reciprocal axes of the conventional cell.", "The remaining notes are on the crystal's structure and ground state.", "In a crystal of molecules, the gap in r²SCAN+rVV10 was typically 35 to 45% narrower than by G₀W₀ in our tests."], "values": {"refractive_index_at_long_wavelengths": 1.66, "electronic_permittivity": 2.75, "refractive_index_at_589_nm": 1.68, "refractive_index_at_589_nm_by_polarisation": {"along a": 1.61, "along b": 1.71, "along c": 1.71}, "birefringence_at_long_wavelengths": 0.099, "birefringence_at_589_nm": 0.106, "abbe_number": 53, "onset_of_direct_absorption_at_1_per_μm_eV": 6.51, "onset_above_band_gap_eV": 0.4, "onset_of_direct_absorption_at_10_per_μm_eV": 6.96, "direct_absorption_at_589_nm_per_μm": 0, "efficiency_of_an_ideal_solar_cell_0.5_μm_thick_by_direct_absorption_percent": 0.0}, "structure": {"cell": {"a": 11.261, "b": 7.701, "c": 5.705}, "sites": [["C", "4c", 0.0479, 0.25, 0.2228], ["C", "4c", 0.4163, 0.25, 0.3198], ["H", "4c", 0.0645, 0.25, 0.4111], ["H", "8d", 0.0871, 0.1344, 0.1446], ["Cl", "4c", 0.3851, 0.25, 0.6277], ["Cl", "8d", 0.1513, 0.5616, 0.6933]], "relaxed_in": "r²SCAN+rVV10", "starting_structure": "a measured one from the Crystallography Open Database"}, "ground_state": {"method": "r²SCAN+rVV10", "program": "dft", "energy_above_hull_meV_per_atom": 167, "magnetic_order": "none"}, "notes_on_the_results": {"notes": ["Every transition is moved up by 1.23 eV, which makes the least direct gap 6.12 eV, as in HSE06. That is also its band gap, to within 0.02 eV.", "The transition across r²SCAN+rVV10's least direct gap, at a point near k = (0, 0, 0.38), is weak: its Kane energy 2|p|²/m is 0.02 eV, as a mean over polarisations (0.00 along a, 0.07 along b and 0.00 along c). The first transition at that point whose mean Kane energy is 1 eV or more lies 1.84 eV higher.", "Direct absorption that is under 1 per μm, but can still matter in a thick piece, begins at the least direct gap of 6.12 eV.", "Some polarisation reaches 1 per μm at 6.42 eV, and at 6.74 eV all of them do, a spread of 0.32 eV. By axis, it is first reached at 6.74 eV along a, 6.42 eV along b and 6.56 eV along c.", "Up to 13 eV, the mean ε₂, smoothed by 0.1 eV, has peaks of 1.1 at 7.2 eV, 3.9 at 9.1 eV, 3.8 at 10.9 eV and 5.1 at 11.9 eV.", "The remaining notes are on the crystal's structure and ground state.", "Its volume ends 9% smaller than in the measured structure from which it began. The calculation leaves out thermal and zero-point expansion.", "Another structure of this formula, a measured one (COD 7103362) in space group P2_1/c, made of separate C₂H₃Cl₃ molecules whose atoms are bonded differently, lies 22 meV per atom below the crystal."]}, "run_times": {"this_property": ["HSE06 single point with band energies (32 atoms, 18 k-points, bands at 8 k-points): 14 s on 16 vCPUs (AMD EPYC).", "r²SCAN+rVV10 single point with independent-particle optics (32 atoms, 36 k-points, 18-point k-mesh for the optics, 167 bands, k·p interpolation between the k-points): 36 s on 16 vCPUs (Intel Xeon).", "r²SCAN+rVV10 single point with independent-particle optics (32 atoms, 36 k-points, 1 k-point for the optics, 63 empty bands): 22 s on 16 vCPUs (Intel Xeon).", "Together these used 19 vCPU-minutes."]}}